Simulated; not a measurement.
{"formula": "Fr3Br2Cl", "space_group": "P-3m1", "property": "refractive index and optical absorption", "method": {"name": "r²SCAN+rVV10 by independent particles, moved to HSE06's gap, without excitons, local fields, phonons or spin–orbit coupling", "program": "dft", "known_error": "In our tests on 54 crystals with direct gaps over 1.2 eV, it missed the refractive index measured below the gap by 3% on average, while Abbe numbers were about a quarter too high, and absorption near the edge was often only half the measured."}, "notes": ["The onsets rest on HSE06's gap, which is too narrow in such halides, and leave out excitons, which lower a real edge and so take back part of that error. In our tests on five, that gap lay from 1.5 eV under the measured edge of absorption to 0.3 above it.", "The remaining notes are on the crystal's structure and ground state.", "Nearly all the compounds of Fr from which the hull is built are copies of like elements' compounds, so a missing competing phase is likelier than usual.", "The gap of a halide in r²SCAN+rVV10 is typically 25 to 35% too narrow, by our tests.", "With spin–orbit coupling a gap in r²SCAN+rVV10 is usually too narrow, so it needn't be nearer the real one than the gap without."], "caution": "Some of these results are doubtful; see the notes after them.", "structure": {"cell": {"a": 5.136, "c": 12.593}, "sites": [["Fr", "1a", 0, 0, 0], ["Fr", "2d", "1/3", "2/3", 0.3449], ["Br", "2d", "1/3", "2/3", 0.8274], ["Cl", "1b", 0, 0, 0.5]], "relaxed_in": "r²SCAN+rVV10", "starting_structure": "a guess, made by putting other elements into another crystal's structure, with its cell estimated from like compounds, by learned potentials and a fit to DFT's volumes"}, "values": {"refractive_index_at_long_wavelengths": 1.64, "electronic_permittivity": 2.7, "refractive_index_at_589_nm": 1.67, "birefringence_at_long_wavelengths": 0.002, "birefringence_at_589_nm": 0.002, "abbe_number": 39, "onset_of_direct_absorption_at_1_per_μm_eV": 5.22, "onset_above_band_gap_eV": 0.1, "onset_of_direct_absorption_at_10_per_μm_eV": 6.08, "direct_absorption_at_589_nm_per_μm": 0, "efficiency_of_an_ideal_solar_cell_0.5_μm_thick_by_direct_absorption_percent": 0.0}, "ground_state": {"method": "r²SCAN+rVV10", "program": "dft", "energy_above_hull_meV_per_atom": 54, "magnetic_order": "none"}, "notes_on_the_results": {"notes": ["Every transition is moved up by 0.70 eV, which makes the least direct gap 5.19 eV, as in HSE06. The band gap in HSE06 is 5.12 eV, and without phonons nothing is absorbed between the two.", "The transition across r²SCAN+rVV10's least direct gap, at Γ, is allowed: its Kane energy 2|p|²/m is 3.77 eV, as a mean over polarisations (5.7 across c and 0.00 along c). That is summed over the 2 transitions within about 0.03 eV of the lowest. Another strong transition lies only 0.05 eV higher, and isn't counted.", "The polarisations' onsets lie close together: their spread, from where one reaches 1 per μm to where all do, is 0.05 eV.", "Up to 12 eV, the mean ε₂, smoothed by 0.1 eV, has peaks of 2.5 at 7.9 eV and 3.7 at 9.8 eV.", "Spin–orbit coupling, which is left out, narrows the least direct gap by 0.22 eV, and may move the onsets by as much."]}, "run_times": {"this_property": ["HSE06 single point with band energies (6 atoms, 36 k-points, bands at 3 k-points): 23 s on 16 vCPUs (Intel Xeon).", "r²SCAN+rVV10 single point with independent-particle optics, 2 runs (6 atoms, 72 k-points): 28 s (1 k-point for the optics, 22 empty bands) and 5.0 min (48 empty bands, k·p interpolation between the k-points) on 4 vCPUs (Intel Xeon).", "Together these used 28 vCPU-minutes."]}}